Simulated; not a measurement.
{"formula": "CuMn5(PO4)6", "space_group": "P1", "property": "orbital make-up of the electronic states", "method": {"name": "r²SCAN+U (U = 3 eV on Cu and 1.7 eV on Mn), with Löwdin's projections of the states", "program": "our DFT code", "known_error": "In our tests on eleven compounds of Cr to Ni, VASP's U, which acts on other orbitals than our DFT code's, gave the d states 1 to 9 points more of the valence edge, in one made the lowest empty state another band's, and moved the d states' centre up by up to 0.4 eV and the anion's p down by up to 0.6 in the five where those were compared, while another choice of orbitals often changes a share by 10 to 60% of itself."}, "notes": ["Our DFT code projects the states on free atoms' orbitals, made orthogonal by Löwdin's method, and our own script averages over energy, so counts and shares are approximate.", "A shell's centre is the mean energy of the middle 80% of its filled states, over all its element's atoms, and its marks are the means around their 10% and 90% points. Its count includes its share of the bonds, so a formally empty shell has one too.", "What a shell has below the lowest energy that is counted, as in the 2s bands of N, O and F, is left out, so its count can be short.", "Energies are from the valence-band top, and states are counted down to −12 eV. A shell may have gaps between its marks, so its centre is a mean and needn't be a level. Weight in a distant band can pull a mark far out, and the centre too.", "The U lowers the filled states of the shell that it acts on and raises the empty ones, so these figures depend on its size.", "The shares of the highest filled and the lowest empty state are means over any states that are degenerate with them. Those within 0.3 eV can differ, since a flatter band nearby can outweigh that state.", "The rest of the states lies in shells that aren't named, such as most elements' outer s, or in no orbital, as between the atoms. Most metals' empty p shells aren't projected on, so their neighbours' counts and shares take in part of that weight.", "The remaining notes are on the crystal's structure and ground state.", "In our tests on ten oxides and oxychlorides of divalent Cu, the gap in r²SCAN with a U missed measured ones by 0.4 eV on average, and was from 1.0 too narrow to 0.4 too wide.", "r²SCAN+U can choose the wrong magnetic order, or give one to a crystal that really has none.", "Where Cu is beyond divalent, the gap and the moments can be false: r²SCAN with a U gave both to LaCuO₃, whose films are paramagnetic metals (Wang et al., arXiv:2504.07369, 2025).", "With a U, an order of the d orbitals can distort a crystal far more than it really does."], "caution": "The crystal's structure or ground state is in some doubt; see the notes after the results.", "values": {"filled_shells": {"Cu 3d": {"electrons_per_atom": 9.1, "centre_eV": -3.28, "lower_mark_eV": -5.7, "upper_mark_eV": -1.0}, "Mn 3d": {"electrons_per_atom": 4.9, "centre_eV": -3.86, "lower_mark_eV": -7.2, "upper_mark_eV": -1.0}, "P 3p": {"electrons_per_atom": 1.0, "centre_eV": -5.89, "lower_mark_eV": -7.6, "upper_mark_eV": -2.8}, "O 2p": {"electrons_per_atom": 5.0, "centre_eV": -3.75, "lower_mark_eV": -7.7, "upper_mark_eV": -1.2}}, "shares_within_0.3_eV_of_the_valence_band_top_percent": {"O 2p": 47, "Mn 3d": 33, "Cu 3d": 14, "P 3p": 1, "the rest": 5}, "shares_within_0.3_eV_of_the_conduction_band_bottom_percent": {"Mn 3d": 56, "O 2p": 31, "P 3p": 2, "the rest": 11}, "shares_of_the_highest_filled_state_percent": {"Mn 3d": 51, "O 2p": 43, "P 3p": 1, "the rest": 5}, "shares_of_the_lowest_empty_state_percent": {"Mn 3d": 58, "O 2p": 29, "P 3p": 2, "the rest": 11}, "other_spins_edge_below_the_valence_band_top_eV": 0.1, "other_spins_edge_above_the_conduction_band_bottom_eV": 0.98, "top_and_bottom_have_opposite_spins": false}, "structure": {"cell": {"a": 8.356, "b": 8.398, "c": 8.402, "alpha": 90.8, "beta": 119.77, "gamma": 119.09}, "sites": [["Cu", "1a", 0, 0, 0], ["Mn", "1a", 0.424, 0.6379, 0.2189], ["Mn", "1a", 0.4295, 0.1419, 0.7208], ["Mn", "1a", 0.7186, 0.0749, 0.3699], ["Mn", "1a", 0.7201, 0.5796, 0.8688], ["Mn", "1a", 0.9981, 0.5028, 0.5066], ["P", "1a", 0.2104, 0.3181, 0.8167], ["P", "1a", 0.2163, 0.8197, 0.9019], ["P", "1a", 0.4901, 0.8153, 0.6059], ["P", "1a", 0.5001, 0.3134, 0.4049], ["P", "1a", 0.9215, 0.8135, 0.3304], ["P", "1a", 0.9219, 0.3175, 0.111], ["O", "1a", 0.023, 0.8047, 0.8943], ["O", "1a", 0.0488, 0.1329, 0.8176], ["O", "1a", 0.0709, 0.3296, 0.6118], ["O", "1a", 0.1183, 0.6349, 0.7545], ["O", "1a", 0.1379, 0.0026, 0.4932], ["O", "1a", 0.1398, 0.5039, 0.1653], ["O", "1a", 0.2455, 0.6524, 0.5083], ["O", "1a", 0.307, 0.1251, 0.2469], ["O", "1a", 0.3396, 0.5015, 0.9859], ["O", "1a", 0.3589, 0.0035, 0.8753], ["O", "1a", 0.3864, 0.8305, 0.1073], ["O", "1a", 0.407, 0.3281, 0.8268], ["O", "1a", 0.511, 0.4946, 0.3633], ["O", "1a", 0.5149, 0.3321, 0.5984], ["O", "1a", 0.5315, 0.013, 0.6616], ["O", "1a", 0.539, 0.8266, 0.4479], ["O", "1a", 0.64, 0.7789, 0.7736], ["O", "1a", 0.7128, 0.3194, 0.4587], ["O", "1a", 0.73, 0.8321, 0.2961], ["O", "1a", 0.7425, 0.3294, 0.9311], ["O", "1a", 0.8709, 0.321, 0.2663], ["O", "1a", 0.8823, 0.6373, 0.3955], ["O", "1a", 0.9042, 0.78, 0.1441], ["O", "1a", 0.9084, 0.1348, 0.0789]], "relaxed_in": "r²SCAN+U (U = 3 eV on Cu and 1.7 eV on Mn)", "starting_structure": "a calculated one from the Materials Project"}, "ground_state": {"method": "r²SCAN+U", "program": "our DFT code", "energy_above_hull_meV_per_atom": 72, "magnetic_order": "ferrimagnetic", "kind_of_order_is_decided_in_this_method": false}, "notes_on_the_results": {"notes": ["The remaining notes are on the crystal's structure and ground state.", "The crystal's relaxation moved far from the starting structure.", "The crystal's relaxation began in space group R3 with 36 atoms in the primitive cell, and didn't keep that symmetry.", "The magnetic order is undecided, since the lowest states are too close to rank with confidence.", "The electrons with a U may settle in several states, and this is the lowest that a search found in this cell."]}, "run_times": {"this_property": ["Our DFT code, r²SCAN+U single point with density of states (36 atoms, 5×5×5 k-mesh, 640-point k-mesh for the density of states, spin-polarised): 14 min on 16 vCPUs (AMD EPYC)."]}}